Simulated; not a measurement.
{"formula": "K3Ba2UTe6", "space_group": "C2/m", "property": "effective masses", "method": {"name": "r²SCAN+rVV10 without spin–orbit coupling or phonons, as the bare bands' conductivity masses, averaged over each edge's carriers at 300 K", "program": "The DFT code and BoltzTraP2 26.3.1"}, "notes": ["A carrier's mass is the harmonic mean over directions.", "The distance to the next band is the least at one k-point, among the states within 0.1 eV of the edge.", "The moments are held in their order, which a real crystal may have lost at 300 K. Another order, even of nearly the same energy, can halve or double a heavy mass.", "In reality an actinide's 5f bands are much changed by spin–orbit coupling and by correlation, which are left out, so the figures for any edge that is made of them are only a rough guide.", "The remaining notes are on the crystal's structure and ground state.", "A partly filled 5f shell has several states in r²SCAN, and a calculation can end in one that is up to 0.1 eV per atom above the lowest, with another gap and another ranking of the magnetic orders.", "The ground state's moments on uranium are the spins alone, without the orbital moments that spin–orbit coupling brings. The real moments on uranium, and their order, may be quite different, or they may vanish.", "With moments on an open 5f shell, the gap in r²SCAN+rVV10 was typically one to two thirds of HSE06's in our tests, both without spin–orbit coupling, which may narrow them.", "r²SCAN+rVV10 can choose the wrong magnetic order, or give one to a crystal that really has none."], "caution": "Some of these results are doubtful; see the notes after them.", "structure": {"cell": {"a": 8.375, "b": 14.465, "c": 8.453, "beta": 109.53}, "sites": [["K", "2a", 0, 0, 0], ["K", "4g", 0, 0.3243, 0], ["Ba", "4h", 0, 0.1655, 0.5], ["U", "2d", 0, 0.5, 0.5], ["Te", "4i", 0.2837, 0, 0.7227], ["Te", "8j", 0.2216, 0.3521, 0.7221]], "relaxed_in": "r²SCAN+rVV10", "starting_structure": "a calculated one from the Alexandria database"}, "values": {"electron_mass_mₑ": 5.0, "electron_masses_by_direction_mₑ": {"at 3° from a": 2.8, "along b": 6.0, "at 3° from the normal to the ab plane": 14}, "electron_density_of_states_mass_mₑ": 8.2, "effective_density_of_conduction_states_at_300_K_per_cm3": 5.9e+20, "distance_to_the_next_conduction_band_of_its_spin_eV": 0.0, "hole_mass_mₑ": 1.9, "hole_masses_by_direction_mₑ": {"at 3° from a": 1.2, "along b": 1.8, "at 3° from the normal to the ab plane": 5.0}, "hole_density_of_states_mass_mₑ": 3.6, "effective_density_of_valence_states_at_300_K_per_cm3": 1.7e+20, "distance_to_the_next_valence_band_of_its_spin_eV": 0.02}, "ground_state": {"method": "r²SCAN+rVV10", "program": "dft", "energy_above_hull_meV_per_atom": 13, "magnetic_order": "antiferromagnetic"}, "notes_on_the_results": {"notes": ["The magnetic cell is twice as large as the crystal's primitive cell. That folds the bands, so the next band can be the same one, brought from another wavevector."], "on_the_method": {"known_error": "We have no test on magnets or on bands as narrow as its electrons', whose masses depend strongly on the functional, and whose real carriers often hop as small polarons."}}, "run_times": {"this_property": ["r²SCAN+rVV10 single point with band energies, 5 runs (24 atoms, 48 k-points, spin-polarised): from 46 s (bands at 24 k-points) to 8.9 min (bands at 320 k-points) on 16 vCPUs, summing to 22 min.", "BoltzTraP2, band interpolation and Boltzmann transport (24 atoms, 24 bands, 432 irreducible k-points): 5 s on 4 vCPUs (AMD EPYC).", "Together these used 6.0 vCPU-hours."]}}